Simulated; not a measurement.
{"formula": "BaSnO3", "space_group": "Pm-3m", "property": "the elastic constants, and the bulk, shear and Young's moduli", "method": {"name": "small strains, starting from the crystal as relaxed in r²SCAN", "program": "our DFT code", "run_in": "r²SCAN", "as_run": ["Our DFT code strained the relaxed crystal, in r²SCAN."], "in_general": "The cell is strained slightly along each independent direction, its atoms are relaxed, and the elastic constants are read from the stresses, in the ground state's own method and magnetic order. The moduli are Hill's means for a dense polycrystal at 0 K. They say how a perfect crystal gives at first, and nothing of when it yields or breaks. Our DFT code, VASP or ABINIT gives the forces and stresses, and our own scripts fit the constants to them. Outside our DFT code they also relax the atoms, and they correct VASP's stress for its cutoff."}, "notes": ["Our DFT code strained the relaxed crystal, in r²SCAN."], "values": {"bulk_modulus_in_GPa": 159, "shear_modulus_in_GPa": 103, "Young's_modulus_in_GPa": 253}, "structure": {"cell": {"a": 4.131}, "sites": [["Ba", "1a", 0, 0, 0], ["Sn", "1b", 0.5, 0.5, 0.5], ["O", "3c", 0, 0.5, 0.5]], "relaxed_in": "r²SCAN", "starting_structure": "a measured one from the Crystallography Open Database"}, "notes_on_the_results": {"notes": ["Elastic constants in GPa (atoms relaxed under strains of about 1%): C₁₁ = 293, C₁₂ = 91.5, C₄₄ = 104.", "A polycrystal, by Hill's mean: bulk modulus 159 GPa, shear modulus 103 GPa, Young's modulus 253 GPa, Poisson's ratio 0.23."]}, "run_times": {"this_calculation": ["Our DFT code, r²SCAN relaxation in a fixed cell for the elastic constants, 2 runs (5 atoms, 256 k-points, 1 step): 6 s each on 4 vCPUs (Intel Xeon 6975P-C)."]}}